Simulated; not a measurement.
{"material": "amorphous Al₆₅Hf₁₉La₁₆ oxide", "nominal_atomic_percent": {"Al": 25.05, "Hf": 7.32, "La": 6.17, "O": 61.46}, "how_its_cells_were_made": "The learned potential PET-MAD-S 1.6 cooled 6 melts of about 97 atoms (starting temperature 3200 to 4100 K) at 71 to 91 K/ps, with its pressure corrected to DFT's, to 45% of their starting temperature, and then to 300 K in a few ps. VASP, in r²SCAN+rVV10 without spin, then relaxed each glass's atoms and volume at 0 K. Springs kept the hot anions from pairing. So fast a quench leaves more disorder than a real glass has, and the composition may really crystallise or unmix.", "cell": "Number 1 of 6. One cell's values scatter about the glass's.", "atoms_in_the_cell": {"Al": 24, "Hf": 7, "La": 6, "O": 59}, "structure": {"method": "A learned potential's quench, last relaxed in r²SCAN+rVV10 by our DFT code.", "cubic_cell_side_angstrom": 10.624, "positions_angstrom": {"Al": [[2.33, 4.77, 7.25], [9.88, 6.07, 7.17], [1.14, 8.91, 8.93], [5.31, 5.48, 2.65], [3.81, 7.6, 1.22], [6.8, 1.8, 6.44], [7.95, 5.31, 0.85], [1.96, 6.22, 3.7], [1.07, 0.72, 4.54], [8.48, 0.13, 4.48], [8.77, 8.38, 1.54], [2.8, 2.72, 8.76], [1.29, 3.43, 3.62], [5.76, 2.39, 9.35], [2.23, 1.8, 1.14], [9.73, 5.3, 3.49], [1.34, 9.44, 0.89], [10.32, 6.58, 10.27], [2.97, 9.01, 3.7], [10.0, 0.48, 2.07], [5.36, 9.96, 5.29], [7.87, 5.22, 8.71], [5.24, 2.95, 1.23], [3.33, 7.59, 6.36]], "Hf": [[4.76, 5.67, 8.91], [6.78, 5.24, 5.8], [2.6, 4.84, 0.64], [0.31, 9.25, 6.27], [8.21, 7.85, 4.86], [10.28, 3.3, 0.02], [6.42, 8.22, 9.89]], "La": [[10.3, 2.81, 6.68], [8.43, 0.52, 9.48], [8.01, 2.85, 3.2], [5.85, 10.54, 1.91], [4.2, 10.0, 8.48], [4.33, 2.94, 4.52]], "O": [[8.63, 4.81, 7.06], [7.93, 7.96, 2.95], [2.34, 4.63, 4.35], [7.7, 9.29, 0.46], [10.31, 3.78, 4.27], [6.58, 3.22, 5.45], [9.98, 2.36, 8.92], [1.21, 0.5, 1.61], [8.35, 1.39, 5.7], [2.14, 9.96, 9.89], [9.47, 1.7, 0.91], [0.8, 7.93, 10.33], [0.69, 5.17, 7.09], [9.85, 7.46, 6.18], [2.65, 8.8, 1.95], [6.28, 4.88, 7.82], [7.01, 2.03, 8.16], [4.98, 7.61, 8.58], [8.27, 5.64, 4.42], [3.74, 6.38, 10.55], [4.13, 4.22, 2.0], [10.19, 9.41, 1.52], [2.87, 7.45, 4.62], [2.26, 3.0, 7.09], [3.93, 1.64, 1.21], [1.79, 2.57, 10.19], [3.61, 5.95, 6.98], [1.4, 3.32, 1.84], [0.26, 6.54, 3.61], [0.66, 5.13, 10.51], [8.51, 4.27, 10.1], [6.59, 9.8, 8.72], [9.02, 6.81, 0.79], [2.43, 6.25, 1.99], [10.2, 1.1, 3.71], [4.43, 9.96, 3.78], [10.32, 9.58, 8.19], [5.32, 0.93, 6.02], [4.85, 8.92, 0.28], [6.66, 4.62, 1.83], [7.04, 9.68, 4.9], [4.37, 8.98, 6.33], [5.32, 5.15, 4.38], [4.23, 1.73, 8.73], [2.97, 4.52, 8.96], [5.15, 3.84, 10.18], [5.83, 2.23, 2.84], [6.83, 6.18, 9.98], [9.54, 9.45, 4.87], [6.84, 7.18, 6.1], [2.15, 1.99, 4.12], [0.57, 0.67, 6.23], [9.26, 4.5, 1.94], [8.1, 0.42, 2.76], [9.34, 6.48, 8.8], [1.97, 8.36, 7.4], [5.08, 7.13, 2.28], [6.41, 1.67, 0.21], [1.64, 9.71, 4.57]]}}, "density": {"method": "The volume that VASP's r²SCAN+rVV10 gave after the learned potential's quench.", "known_error": "It was 4% from the measured density (root mean square) in 45 oxide glasses and dense films.", "g_per_cm3": 5.09}, "thermal_conductivity": {"method": "Calculated by the harmonic theory of Allen and Feldman, in r²SCAN+rVV10 without spin, by our plane-wave PAW DFT code. That relaxed the cell's atoms again at its volume, to 0.003 eV/Å, and found its force constants by perturbation theory, at 500 eV and Γ. They were interpolated to 4×4×4 wavevectors, with the long-ranged forces of the Born charges. A mode's diffusivity sums its couplings to the others by the heat flux, and we gave that sum's delta function a Gaussian's standard deviation of 1.4 meV, which is four spacings of the lower half of the modes. The modes have Bose–Einstein statistics, and the structure is frozen at every temperature. Anharmonicity, the long free paths of sound waves, any electrons' heat and a film's interfaces are left out.", "known_error": "It usually reads low, and it failed its check on films. For about 55 bulk oxide glasses at room temperature, it gave a median 0.8 of the measured value, and 0.65 to 1.1 for eight in ten. About a quarter of those were measured as diffusivities, which we multiplied by our own heat capacities. For 19 oxide and nitride films the median was 0.8 too, but that range was 0.5 to 1.6, and it predicted the changes between one laboratory's films no better than assuming none. In–Zn and In–Ga–Zn oxides read 0.45 to 0.75, and no oxide of Hf or Zr could be checked. Other temperatures are nearly unchecked, and the cold values can be much lower still, as Si₃N₄'s was at 100 K.", "at_300_k_w_per_m_k": 0.848, "along_x_y_and_z_at_300_k_w_per_m_k": [0.827, 0.871, 0.847], "by_temperature_w_per_m_k": {"100 K": 0.379, "150 K": 0.551, "200 K": 0.681, "250 K": 0.777, "300 K": 0.848, "400 K": 0.94, "500 K": 0.993, "600 K": 1.03}}, "dielectric_response": {"method": "Perturbation theory in r²SCAN+rVV10 by our DFT code, on a shifted 2×2×2 mesh, with the ions' part from the harmonic modes at Γ. One soft mode can dominate that part in a cell.", "known_error": "These weren't themselves checked against measurements. In 356 oxide cells both constants were a median 2% above those of a method in VASP, whose static constant erred by about 25% against measured oxides. That one was 1.6 to 1.8 times too high for five of nine films with much La or Zr, and only 0.4 to 0.6 of the four highest measured constants, those of Nb₂O₅, SrTa₂O₆, LaLuO₃ and a bismuth borate.", "electronic_dielectric_constant": 3.32, "static_dielectric_constant": 12.9, "mean_born_charges_e": {"Al": 2.74, "Hf": 4.56, "La": 4.04, "O": -2.07}}, "run_times": ["r²SCAN+rVV10 relaxation, perturbation theory with a field and Allen–Feldman sums in our DFT code (96 atoms): 455 s on 16 vCPUs (AMD EPYC)."]}